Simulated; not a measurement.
{"formula": "InHfIrO6", "space_group": "P4_2nm", "property": "Mössbauer parameters", "of": {"nucleus": "193Ir"}, "method": {"name": "r²SCAN", "program": "dft", "known_error": "These runs use the DFT code's usual PAW data, as the ground state did."}, "notes": ["The hyperfine field rests on the calculated magnetic order, leaves out its orbital and dipolar parts, which can be as large, and isn't given as a value. It has hardly been tested at this nucleus, and may be several times off.", "Spin–orbit coupling is left out, which can move the gradients at and beside In, Hf and Ir. In our tests it moved some heavy elements' by next to nothing, and Bi's in Bi₂Se₃ by over half.", "The gradients are those of the magnetic state, whose order, uneven filling of the orbitals or slight distortion can give a site a gradient or an asymmetry that the structure's symmetry forbids.", "The gradient at Ir depends on how its open d shell is filled, which spin–orbit coupling, left out here, can change. In our tests on four salts of Fe with nearly degenerate d orbitals, the splittings were mostly 1.6 to 3 times too large.", "The remaining notes are on the crystal's structure and ground state.", "The magnetic orders were compared without spin–orbit coupling, which is strong on Ir, and can change which is lowest.", "r²SCAN can choose the wrong magnetic order, or give one to a crystal that really has none."], "caution": "The crystal's structure or ground state is in some doubt; see the notes after the results.", "values": {"sites": {"Ir": {"isomer_shift_mm_per_s": -0.17, "quadrupole_splitting_mm_per_s": 3.73, "Vzz_1e21_V_per_m2": 24.1, "asymmetry": 0.17, "Vzz_axis": "at right angles to c (towards a neighbouring O)", "contact_hyperfine_field_T": null}}}, "structure": {"cell": {"a": 4.748, "c": 9.675}, "sites": [["In", "2a", 0, 0, 0], ["Hf", "2a", 0, 0, 0.334], ["Ir", "2a", 0, 0, 0.6665], ["O", "4c", 0.1851, 0.1851, 0.5052], ["O", "4c", 0.1928, 0.1928, 0.8207], ["O", "4c", 0.2137, 0.2137, 0.173]], "relaxed_in": "r²SCAN", "starting_structure": "a calculated one from the Alexandria database"}, "ground_state": {"method": "r²SCAN", "program": "dft", "energy_above_hull_meV_per_atom": 71, "magnetic_order": "antiferromagnetic"}, "notes_on_the_results": {"notes": ["The parameters are for atoms at rest. Velocities are for the γ ray of 73 keV. The splitting has the sign of eQVzz, for the ground level's tabulated quadrupole moment Q of +751 mb (Stone, IAEA, INDC(NDS)-0833, 2021).", "At Ir the calculation gives a contact hyperfine field of size 65.6 T.", "By Löwdin's projections in the DFT code, Ir's d orbitals hold 6.71 electrons, and dxy + dx²−y² − (dxz + dyz)/2 − dz² is +0.50, with z along the axis of Vzz. These counts move charge from anions to cations, so they compare only between sites with like neighbours, and to about 0.03 electron. A positive imbalance makes Vzz more positive, but uneven p orbitals, which aren't counted, often outweigh it.", "The isomer shift is against Ir metal, from the density at the nucleus by a straight line that is fitted to the measured shifts of 7 sites. So few sites make the known error itself unsure, and five of them are complex ions, which we calculated in salts of our own choice.", "The remaining notes are on the crystal's structure and ground state.", "Without a U, the gap in r²SCAN of a compound with moments on an open d shell can be several times too narrow.", "By the formula's charges, its Ir has four 5d electrons, and in an octahedron spin–orbit coupling usually leaves such an ion with no moment (J = 0). So the real crystal may well have no moments on Ir, and no order of them. In our tests K₂OsBr₆ and Ba₂YIrO₆ kept their moments even with the coupling, though both are really non-magnetic (Warzanowski et al., doi:10.1103/PhysRevB.108.125120, 2023; and Hammerath et al., arXiv:1707.06027, 2017)."]}, "run_times": {"this_property": ["r²SCAN single point with electric field gradients (36 atoms, 100 k-points, spin-polarised): 6.3 min on 4 vCPUs (Intel Xeon).", "r²SCAN single point (36 atoms, 100 k-points, spin-polarised): 66 s on 16 vCPUs (AMD EPYC).", "Together these used 43 vCPU-minutes."]}}